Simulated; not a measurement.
{"formula": "CdGa2Se4", "space_group": "I-4", "property": "second-order optical susceptibility", "method": {"name": "r²SCAN perturbation theory to third order, for the electrons at low frequency with the ions held, on the structure from r²SCAN+rVV10", "program": "The DFT code, with our own scripts for the figures over directions", "known_error": "In our tests on 17 crystals with gaps over 1.5 eV in r²SCAN, a main entry was typically 15% from the one measured with infrared light and at worst 3 times it, in NaNO₂, and small entries were far rougher."}, "notes": ["The response has local fields but no excitons, and keeps r²SCAN's own gap, which is about 2.0 eV on its k-mesh, though a mesh can miss the band edges.", "d is half of χ⁽²⁾, in Voigt's notation with x, y and z along a, b and c. Symmetry, and Kleinman's at low frequency, gives the entries that aren't listed, and all change sign in the inverted crystal.", "A powder's d is Kurtz and Perry's root mean square over orientations, which ignores phase matching. The largest d is a size, without its sign.", "The remaining notes are on the crystal's structure and ground state.", "The gap in r²SCAN+rVV10 is typically 20 to 30% too narrow, by our tests."], "caution": "The crystal's structure or ground state is in some doubt; see the notes after the results.", "structure": {"cell": {"a": 5.764, "c": 10.745}, "sites": [["Cd", "2a", 0, 0, 0], ["Ga", "2b", 0, 0, 0.5], ["Ga", "2c", 0, 0.5, 0.25], ["Se", "8g", 0.2399, 0.2251, 0.3611]], "relaxed_in": "r²SCAN+rVV10", "starting_structure": "a measured one from the Crystallography Open Database"}, "values": {"powder_d_pm_per_V": 29.2, "largest_d_with_pump_and_harmonic_polarised_alike_pm_per_V": 39.8, "light_polarised_for_that_d": "at θ = 55° from z and φ = 39° from x", "d_pm_per_V": {"d14": -33.7, "d31": -7.17}, "refractive_indices_for_light_polarised": {"across c": 2.572, "along c": 2.578}, "miller_ratio_pm_per_V": 0.164}, "ground_state": {"method": "r²SCAN+rVV10", "program": "dft", "energy_above_hull_meV_per_atom": 0, "magnetic_order": "none"}, "notes_on_the_results": {"notes": ["Miller's ratio is the powder's d over the cube of the mean linear susceptibility. The run bounds its own numerical error at 0.01 pm/V in an entry of d.", "The remaining notes are on the crystal's structure and ground state.", "Only estimates put some other structures of this formula higher, so one may still be lower. They rest partly on a stored DFT result in the DFT code's r²SCAN+D4, shifted by a fit to the scale of the DFT code's r²SCAN+rVV10, and partly on a structure that a learned potential relaxed, and DFT didn't."]}, "run_times": {"this_property": ["r²SCAN DFPT Raman tensors and χ⁽²⁾ with their ground state (7 atoms, 4×4×4 k-mesh, 7×7×7 k-mesh for the density and further k-points of its own for the field's response): 2.7 min on 16 vCPUs (AMD EPYC)."]}}